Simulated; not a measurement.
{"formula": "La2CSe", "space_group": "R-3m", "property": "Bader charges", "method": {"name": "r²SCAN, with Bader's analysis of the density", "program": "our DFT code", "known_error": "In our tests on over 100 crystals, our DFT code's and VASP's mean charges of an element differed by 0.01 e in the median, and by about 0.3 e at most, in perchlorates, where our DFT code's match a calculation with all the electrons."}, "notes": ["A Bader charge is not an oxidation state: in a salt it's usually smaller, and in an alloy it also counts how the atoms share the space.", "Our own script averages the atoms' charges, and gives any maximum of the density on a bond between two like atoms of a non-metal or metalloid to those atoms.", "Electrons between the atoms, as in an electride, count as an atom's unless the density has a maximum there."], "caution": "The crystal's structure or ground state is in some doubt; see the notes after the results.", "values": {"mean_charges_e": {"La": 1.69, "C": -2.06, "Se": -1.33}, "mean_basin_volumes_Å3": {"La": 22.1, "C": 22.6, "Se": 32.7}}, "structure": {"cell": {"a": 4.043, "c": 21.095}, "sites": [["La", "6c", 0, 0, 0.2642], ["C", "3a", 0, 0, 0], ["Se", "3b", 0, 0, 0.5]], "relaxed_in": "r²SCAN", "starting_structure": "a calculated one from the Alexandria database"}, "ground_state": {"method": "r²SCAN", "program": "our DFT code", "energy_above_hull_meV_per_atom": 57, "magnetic_order": "none"}, "notes_on_the_results": {"notes": ["The remaining notes are on the crystal's structure and ground state.", "The ground state's bands, in r²SCAN, touch or overlap only slightly, and that functional can close a real gap."]}, "run_times": {"this_property": ["Our DFT code, r²SCAN single point with Bader charges (4 atoms, 2,704 k-points): 31 s on 4 vCPUs (AMD EPYC)."]}}